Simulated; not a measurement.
{"formula": "Na5Pr4Ge4O16F", "space_group": "I-4", "property": "Pockels effect", "method": {"name": "r²SCAN perturbation theory for χ⁽²⁾, the Raman tensors, the Born charges and the vibrations at Γ, in a clamped cell at 0 K and at low optical frequency", "program": "Our DFT code, with our own scripts for combining those by Veithen, Gonze and Ghosez's formula", "known_error": "In our tests on ten bulk crystals with gaps over 1.5 eV in r²SCAN, a main entry was typically 16% from the measured one and 0.6 to 1.3 times it, but three or four times off against films of AlN and GaN, and other entries were rougher."}, "notes": ["r is in Voigt's notation, with x, y and z along a, b and c. Symmetry gives the entries that aren't listed, and all change sign in the inverted crystal.", "Each largest value is over all polarisations of the light and directions of the field. The field's sense, which isn't given, is the one that makes r positive, and its parts' signs follow that.", "A field E changes the refractive index n by −n³rE/2.", "The tests that give the known error had no compound of Pr.", "The remaining notes are on the crystal's structure and ground state.", "Pr is calculated as trivalent, with its 4f electrons held in the core, so their moment and levels are left out. Its PAW file is pslibrary's, regenerated with an added f projector that was set by agreement with VASP.", "Pr's filled 4f level can really lie above the anions' bands, and narrow the gap greatly.", "The gap in r²SCAN is usually too narrow, unless a real 4f level lies inside it."], "structure": {"cell": {"a": 12.128, "c": 5.711}, "sites": [["Na", "2a", 0, 0, 0], ["Na", "8g", 0.0868, 0.3953, 0.4741], ["Pr", "8g", 0.116, 0.8177, 0.4743], ["Ge", "8g", 0.1018, 0.248, 0.9895], ["O", "8g", 0.0351, 0.2195, 0.7236], ["O", "8g", 0.0458, 0.1723, 0.2205], ["O", "8g", 0.1061, 0.3902, 0.0445], ["O", "8g", 0.2039, 0.7618, 0.0748], ["F", "2b", 0, 0, 0.5]], "relaxed_in": "r²SCAN", "starting_structure": "a calculated one from the Materials Project"}, "values": {"largest_r_pm_per_V": 0.75, "largest_n3r_pm_per_V": 4.24, "largest_n3r_over_the_permittivity_along_the_field_pm_per_V": 0.26, "of_the_largest_r": {"light_polarised": "at θ = 90° from z and φ = −35° from x", "field": "along c", "electrons_part_pm_per_V": -0.06, "ions_part_pm_per_V": 0.82, "clamped_permittivity_along_the_field": 16.5, "vibrations_that_give_most": [{"frequency_cm-1": 47, "part_pm_per_V": 1.01, "kinetic_energy": "53% on Na, 17% on O, 11% on Pr and 11% on Ge"}, {"frequency_cm-1": 109, "part_pm_per_V": -0.39, "kinetic_energy": "71% on Na and 19% on O"}, {"frequency_cm-1": 389, "part_pm_per_V": 0.26, "kinetic_energy": "86% on O and 13% on Ge"}]}, "of_the_largest_n3r_over_the_permittivity": {"light_polarised": "at θ = 78° from z and φ = −35° from x", "field": "at θ = 25° from z and φ = −103° from x", "refractive_index": 1.778, "r_pm_per_V": 0.71, "electrons_part_pm_per_V": -0.04, "ions_part_pm_per_V": 0.75, "clamped_permittivity_along_the_field": 15.5, "vibrations_that_give_most": [{"frequency_cm-1": 47, "part_pm_per_V": 0.87, "kinetic_energy": "53% on Na, 17% on O, 11% on Pr and 11% on Ge"}, {"frequency_cm-1": 109, "part_pm_per_V": -0.34, "kinetic_energy": "71% on Na and 19% on O"}]}, "r_pm_per_V": {"r63": 0.71, "r13": -0.25, "r51": 0.25, "r41": 0.22}, "electrons_parts_pm_per_V": {"r63": -0.01, "r13": 0.15, "r51": 0.15, "r41": -0.01}, "ions_parts_pm_per_V": {"r63": 0.73, "r13": -0.4, "r51": 0.1, "r41": 0.24}, "refractive_indices_for_light_polarised": {"across c": 1.777, "along c": 1.803}}, "ground_state": {"method": "r²SCAN", "program": "our DFT code", "energy_above_hull_meV_per_atom": 3, "magnetic_order_without_4f_moments": "none"}, "notes_on_the_results": {"notes": ["The electrons' response keeps r²SCAN's own gap, which is about 4.5 eV on its k-mesh, though a mesh can miss the band edges. The cell is clamped, as above its acoustic resonances, so the part that a piezoelectric strain adds is left out.", "An assumed error of 0.06 eV/Å² in the force constants could change the largest r by about 0.34 pm/V.", "The product n³r is largest for about the same light and field as r.", "An assumed error of 0.06 eV/Å² in the force constants could change the r in the largest n³r over the permittivity by about 0.30 pm/V."]}, "run_times": {"this_property": ["Our DFT code, r²SCAN DFPT Raman tensors and χ⁽²⁾ with their ground state (30 atoms, 3×3×3 k-mesh, 4×4×4 k-mesh for the field's response in a reduced basis): 23 min on 16 vCPUs (AMD EPYC).", "Our DFT code, r²SCAN DFPT Γ-point phonons, permittivity and Born charges with their ground state (30 atoms, 24 k-points, 24-point k-mesh for the field's response in a reduced basis): 18 min on 16 vCPUs (AMD EPYC).", "Together these used 11 vCPU-hours."]}}